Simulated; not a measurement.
{"series": "Core levels after adsorption of the hydrides of group 15 on bare C54-TiSi₂(001)", "what_changes": "the element", "about": "These values are gathered from the members' own records, and the series may have further members that aren't given here. A pair of members is compared in the methods that have both. The methods disagree on it if two put it in opposite orders, each by more than any stated margin, and it's otherwise too close to tell if one is within that margin. Signs are counted likewise. A percentage is null where the mean size is within the margin. Agreement between methods doesn't show that they're right.", "quantities": [{"quantity": "shift of the named atom's line from the free molecule's, in eV", "methods_and_checks": ["Plane-wave PAW DFT in VASP 6.6.1, as the difference of total energies with and without a core hole, corrected on a surface for the hole's periodic images. Each functional takes the same structure, which r²SCAN+rVV10 in our DFT code relaxed, mostly from a learned potential's proposal. Each element's binding energies are tied to one measured line, so the functionals' agreement on their size shows little, and it's their changes between members that test them. The runs have a frozen core, and on our test molecules r²SCAN's 2p shifts of Al, Si, P and S were on average 6 to 7% larger than all-electron PySCF's, by up to 0.6 eV, and some metals' were off by as large a share or more. A small shift whose initial- and final-state parts nearly cancel can be off by a larger one. A member with unlike atoms of an element gives the sort that its note names. Unless the quantity names an element, that atom can be of another element from one member to the next, as the one that binds comes first. Outside metals each face has its own zero, its vacuum level, so a change of binding energy between faces includes that of their potentials, and spectra wouldn't show it as it stands. Members can differ in their site and coverage, and their own records have the known errors."], "members": [{"member": "NH3", "note": "1s of N in NH3, bonded to 3 H, and to Ti of the surface; counted from free NH3's N bonded to 3 H; its sort is unchecked against measurements", "r²SCAN": -0.97, "RPBE": -1.23, "PBEsol": -1.06}, {"member": "PH3", "note": "2p3/2 of P in PH3, bonded to 3 H, and to Ti of the surface; counted from free PH3's P bonded to 3 H; its sort is unchecked against measurements", "r²SCAN": -2.16, "RPBE": -2.33, "PBEsol": -2.17}, {"member": "AsH3", "note": "3d5/2 of As in AsH3, bonded to 3 H, and to Ti of the surface; counted from free AsH3's As bonded to 3 H; its sort is unchecked against measurements", "r²SCAN": -2.17, "RPBE": -2.32, "PBEsol": -2.18}], "agreement": {"margin": 0.1, "all methods": {"on_each_member's_sign": {"agree": 3, "disagree": 0}, "on_each_pair's_order": {"agree": 2, "disagree": 0, "too_close_to_tell": 1}}, "RPBE against r²SCAN": {"on_each_member's_sign": {"agree": 3, "disagree": 0}, "on_each_pair's_order": {"agree": 2, "disagree": 0, "too_close_to_tell": 1}, "mean_difference": -0.193, "mean_absolute_difference_as_percent_of_the_mean_size": 10.9, "mean_absolute_difference_in_changes_between_members_as_percent_of_their_mean_size": 9.2}, "PBEsol against r²SCAN": {"on_each_member's_sign": {"agree": 3, "disagree": 0}, "on_each_pair's_order": {"agree": 2, "disagree": 0, "too_close_to_tell": 1}, "mean_difference": -0.0367, "mean_absolute_difference_as_percent_of_the_mean_size": 2.1, "mean_absolute_difference_in_changes_between_members_as_percent_of_their_mean_size": 6.7}}}, {"quantity": "shift from the substrate's own line, of a surface atom that the species has changed, in eV", "methods_and_checks": ["Plane-wave PAW DFT in VASP 6.6.1, as the difference of total energies with and without a core hole, corrected on a surface for the hole's periodic images. Each functional takes the same structure, which r²SCAN+rVV10 in our DFT code relaxed, mostly from a learned potential's proposal. Each element's binding energies are tied to one measured line, so the functionals' agreement on their size shows little, and it's their changes between members that test them. The runs have a frozen core, and on our test molecules r²SCAN's 2p shifts of Al, Si, P and S were on average 6 to 7% larger than all-electron PySCF's, by up to 0.6 eV, and some metals' were off by as large a share or more. A small shift whose initial- and final-state parts nearly cancel can be off by a larger one. A member with unlike atoms of an element gives the sort that its note names. Unless the quantity names an element, that atom can be of another element from one member to the next, as the one that binds comes first. Outside metals each face has its own zero, its vacuum level, so a change of binding energy between faces includes that of their potentials, and spectra wouldn't show it as it stands. Members can differ in their site and coverage, and their own records have the known errors."], "members": [{"member": "NH3", "note": "2p3/2 of surface Ti bonded to 8 Si, and to N of the species; its sort is unchecked against measurements", "r²SCAN": 0.66, "RPBE": 0.6, "PBEsol": 0.6}, {"member": "PH3", "note": "2p3/2 of surface Ti bonded to 8 Si, and to P of the species; its sort is unchecked against measurements", "r²SCAN": 0.35, "RPBE": 0.32, "PBEsol": 0.33}, {"member": "AsH3", "note": "2p3/2 of surface Ti bonded to 8 Si, and to As of the species; its sort is unchecked against measurements", "r²SCAN": 0.38, "RPBE": 0.35, "PBEsol": 0.35}], "agreement": {"margin": 0.1, "all methods": {"on_each_member's_sign": {"agree": 3, "disagree": 0}, "on_each_pair's_order": {"agree": 2, "disagree": 0, "too_close_to_tell": 1}}, "RPBE against r²SCAN": {"on_each_member's_sign": {"agree": 3, "disagree": 0}, "on_each_pair's_order": {"agree": 2, "disagree": 0, "too_close_to_tell": 1}, "mean_difference": -0.04, "mean_absolute_difference_as_percent_of_the_mean_size": 8.6, "mean_absolute_difference_in_changes_between_members_as_percent_of_their_mean_size": 9.7}, "PBEsol against r²SCAN": {"on_each_member's_sign": {"agree": 3, "disagree": 0}, "on_each_pair's_order": {"agree": 2, "disagree": 0, "too_close_to_tell": 1}, "mean_difference": -0.0367, "mean_absolute_difference_as_percent_of_the_mean_size": 7.9, "mean_absolute_difference_in_changes_between_members_as_percent_of_their_mean_size": 12.9}}}]}